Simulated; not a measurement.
{"formula": "Sr2Au3Zn2", "space_group": "Cmcm", "property": "Bader charges", "method": {"name": "r²SCAN, with Bader's analysis of the density", "program": "our DFT code", "known_error": "In our tests on over 100 crystals, our DFT code's and VASP's mean charges of an element differed by 0.01 e in the median, and by about 0.3 e at most, in perchlorates, where our DFT code's match a calculation with all the electrons."}, "notes": ["Sites are numbered by element in the order of the structure's list, and are given only where an element's atoms differ by 0.05 e or more.", "A Bader charge is not an oxidation state: in a salt it's usually smaller, and in an alloy it also counts how the atoms share the space.", "Our own script averages the atoms' charges, and gives any maximum of the density on a bond between two like atoms of a non-metal or metalloid to those atoms.", "Electrons between the atoms, as in an electride, count as an atom's unless the density has a maximum there.", "The values leave out spin–orbit coupling."], "values": {"mean_charges_e": {"Sr": 1.42, "Au": -1.06, "Zn": 0.18}, "charges_of_unlike_sites_e": {"Sr1": 1.45, "Sr2": 1.39, "Au1": -1.15, "Au2": -1.02}, "mean_basin_volumes_Å3": {"Sr": 18.8, "Au": 30.1, "Zn": 17.1}}, "structure": {"cell": {"a": 4.346, "b": 19.672, "c": 7.586}, "sites": [["Sr", "4c", 0, 0.0578, 0.25], ["Sr", "4c", 0, 0.8422, 0.25], ["Au", "4c", 0, 0.2238, 0.25], ["Au", "8f", 0, 0.4337, 0.0589], ["Zn", "8f", 0, 0.3071, 0.5614]], "relaxed_in": "r²SCAN", "starting_structure": "a calculated one from the Alexandria database"}, "ground_state": {"method": "r²SCAN", "program": "our DFT code", "energy_above_hull_meV_per_atom": 2, "magnetic_order": "none"}, "run_times": {"this_property": ["Our DFT code, r²SCAN single point with Bader charges (14 atoms, 320 k-points): 26 s on 16 vCPUs (AMD EPYC)."]}}